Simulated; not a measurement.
{"formula": "CuFeCl5", "space_group": "P-1", "property": "refractive index and optical absorption", "method": {"name": "r²SCAN+U+rVV10 by independent particles, moved to HSE06's gap, without excitons, local fields, phonons or spin–orbit coupling", "program": "dft", "known_error": "We have no test on magnets, and in our tests on 54 other crystals with direct gaps over 1.2 eV, it missed the refractive index measured below the gap by 3% on average."}, "notes": ["The onsets share the error of HSE06's gap. In our tests on 44 magnetic insulators of 3d metals, HSE06 missed the measured gap, mostly an edge of absorption, by 0.7 eV on average, and was usually too wide.", "The remaining notes are on the crystal's structure and ground state.", "r²SCAN binds monovalent Cu in halides too weakly against divalent Cu and the metal, by 0.3 to 0.5 eV for each Cu atom in our tests against measurement. So it makes the real CuCl, CuBr and CuI unstable, and halides with less Cu too stable.", "r²SCAN+U+rVV10 can choose the wrong magnetic order, or give one to a crystal that really has none."], "caution": "Some of these results are doubtful; see the notes after them.", "structure": {"cell": {"a": 6.633, "b": 6.774, "c": 8.657, "alpha": 108.95, "beta": 108.65, "gamma": 97.03}, "sites": [["Cu", "1a", 0, 0, 0], ["Cu", "1b", 0, 0, 0.5], ["Fe", "2i", 0.3992, 0.6035, 0.2469], ["Cl", "2i", 0.0097, 0.1228, 0.2849], ["Cl", "2i", 0.2294, 0.7207, 0.0469], ["Cl", "2i", 0.2382, 0.3174, 0.7004], ["Cl", "2i", 0.3303, 0.7316, 0.4835], ["Cl", "2i", 0.3353, 0.2451, 0.1038]], "relaxed_in": "r²SCAN+U+rVV10 (U = 2.5 eV on Fe)", "starting_structure": "a calculated one from the Alexandria database"}, "values": {"refractive_index_at_long_wavelengths": 2.03, "electronic_permittivity": 4.13, "refractive_index_at_589_nm": 2.21, "refractive_index_at_589_nm_by_polarisation": {"at 32° from a": 1.97, "at 44° from b": 2.15, "at 7° from c": 2.48}, "birefringence_at_long_wavelengths": 0.313, "birefringence_at_589_nm": 0.513, "abbe_number": null, "onset_of_direct_absorption_at_1_per_μm_eV": 2.56, "onset_above_band_gap_eV": 0.05, "onset_of_direct_absorption_at_10_per_μm_eV": 2.73, "direct_absorption_at_589_nm_per_μm": 0, "efficiency_of_an_ideal_solar_cell_0.5_μm_thick_by_direct_absorption_percent": 11.1}, "ground_state": {"method": "r²SCAN+U+rVV10", "program": "dft", "energy_above_hull_meV_per_atom": 95, "magnetic_order": "antiferromagnetic"}, "notes_on_the_results": {"notes": ["Every transition is moved up by 1.64 eV, which makes the least direct gap 2.55 eV, as in HSE06. The band gap in HSE06 is 2.50 eV, and without phonons nothing is absorbed between the two.", "The transition across r²SCAN+U+rVV10's least direct gap is weak: its Kane energy 2|p|²/m is 0.04 eV, as a mean over polarisations. No transition at that point up to 3.0 eV higher has a mean Kane energy of 1 eV.", "Some polarisation reaches 1 per μm at 2.55 eV, and at 2.65 eV all of them do, a spread of 0.10 eV. The first polarisation lies at 54° from c and the last at 27° from b, 84° apart.", "Up to 10 eV, the mean ε₂, smoothed by 0.1 eV, has peaks of 3.1 at 2.9 eV, 4.4 at 3.9 eV, 3.7 at 4.8 eV and 1.2 at 7.6 eV.", "The mean index rises by 0.3398 from 656 to 486 nm, for an Abbe number of 3.6, which doesn't count, since the crystal absorbs at or near those wavelengths.", "Sunlight (AM1.5G) offers 6.2 mA/cm² above the band gap of 2.50 eV, of which a film 500 nm thick on a mirror, with no reflection at its front, absorbs 5.5. With only the radiative loss of a perfect absorber with that gap, a film's efficiency would be 11.1%. That is as uncertain as the absorption near the edge.", "The shift exceeds the gap that it corrects, so the strength of the absorption near the edge is uncertain. Where that absorption is strong, the index is uncertain too, even at long wavelengths. In a magnet one shift for all transitions is crude, and those within an ion's own shell, which colour many such crystals, are missing.", "The remaining notes are on the crystal's structure and ground state.", "The crystal's relaxation began in space group C2/c with 14 atoms in the primitive cell, and didn't keep that symmetry.", "The crystal has moments on Cu, which has no U, and in our tests on such compounds the gap in r²SCAN+U+rVV10 was typically a third of HSE06's."]}, "run_times": {"this_property": ["HSE06 single point with band energies (28 atoms, 18 k-points, bands at 8 k-points, spin-polarised): 2.8 min on 32 vCPUs (Intel Xeon).", "r²SCAN+U+rVV10 single point with independent-particle optics (28 atoms, 72 k-points, 284 bands, k·p interpolation between the k-points, spin-polarised): 4.6 min on 16 vCPUs (Intel Xeon).", "r²SCAN+U+rVV10 single point with independent-particle optics (28 atoms, 72 k-points, 1 k-point for the optics, 61 empty bands, spin-polarised): 3.4 min on 16 vCPUs (Intel Xeon).", "Together these used 3.6 vCPU-hours."]}}